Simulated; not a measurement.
{"formula": "SnB4O7", "space_group": "Pmn2_1", "property": "piezoelectric response", "method": {"name": "r²SCAN, from the Berry phases and stresses of strained cells, the Born charges and the vibrations at Γ, at 0 K", "program": "dft", "known_error": "In our tests of r²SCAN on three crystals like wurtzite, d₃₃ was 2 to 20% from the measured one, and a soft crystal's coefficients, or those whose electrons' and atoms' parts largely cancel, can be much further off."}, "notes": ["The coefficients are the independent ones of one domain, in Voigt's notation, with x along a and y in the plane of a and b. e is for a held strain, and d for a free crystal.", "The values leave out spin–orbit coupling.", "The remaining notes are on the crystal's structure and ground state.", "The measured crystal that matches it was made under high pressure, and may be only metastable at normal pressure.", "The gap in r²SCAN is typically 20 to 30% too narrow, by our tests."], "caution": "Some of these results are doubtful; see the notes after them.", "structure": {"cell": {"a": 10.872, "b": 4.451, "c": 4.237}, "sites": [["Sn", "2a", 0, 0.1705, 0], ["B", "4b", 0.1227, 0.6721, 0.445], ["B", "4b", 0.2489, 0.8238, 0.9143], ["O", "2a", 0, 0.768, 0.3361], ["O", "4b", 0.1382, 0.7273, 0.7744], ["O", "4b", 0.143, 0.3591, 0.3645], ["O", "4b", 0.2189, 0.8713, 0.2684]], "relaxed_in": "r²SCAN", "starting_structure": "a measured one from the Crystallography Open Database"}, "values": {"largest_longitudinal_e_C_per_m2": 1.76, "largest_longitudinal_d_pC_per_N": 7.4, "largest_shear_d_pC_per_N": 15.9, "size_of_hydrostatic_d_pC_per_N": 4.4, "largest_longitudinal_g_mV_m_per_N": 33.5, "largest_thickness_coupling_k2_percent": 4.9, "largest_shear_thickness_coupling_k2_percent": 9.8, "largest_clamped_film_e31f_C_per_m2": 1.5, "largest_harvesting_figure_GPa": 9.7, "e_C_per_m2": {"e15": 0.45, "e24": 1.64, "e31": 0.43, "e32": 1.02, "e33": 0.5}, "d_pC_per_N": {"d15": 3.4, "d24": 15.9, "d31": 0.6, "d32": 2.8, "d33": 1.0}, "elastic_constants_GPa": {"C11": 298, "C12": 69.8, "C13": 52.6, "C22": 333, "C23": 45.1, "C33": 354, "C44": 103, "C55": 131, "C66": 127}}, "ground_state": {"method": "r²SCAN", "program": "dft", "energy_above_hull_meV_per_atom": 0, "magnetic_order": "none"}, "notes_on_the_results": {"notes": ["The longitudinal e is largest in size along (x, y, z) = (0.00, 0.79, 0.61), at +1.76 C/m². Of that, +0.03 comes from the electrons with the atoms held, and +1.73 from the atoms' shifts, to which the vibration at 72 cm⁻¹ (73% Sn and 20% O, by kinetic energy) gives +1.13.", "A plate's most nearly longitudinal thickness vibration has a coupling k² of up to 4.9%, with the plate's normal along (x, y, z) = (0.00, 0.75, 0.66). Along it, the static permittivity with the cell held is 22.6, and the stiffness against stretching is 297 GPa. A shear thickness vibration's k² is up to 9.8%, with the normal along b. Its motion is along (x, y, z) = (0.00, 0.00, 1.00), with an e of 1.64 C/m² in size and a stiffness at zero field of 103 GPa. The static permittivity along that normal is 27.1.", "In a film that its substrate holds in the plane, the transverse coefficient e₃₁,f, which is the charge on its faces for a stretch in the plane, is up to 1.50 C/m² in size, with the film's normal along (x, y, z) = (0.00, 0.88, 0.48). With that normal, e₃₁,f is −1.50 C/m² for a stretch along (x, y, z) = (0.00, −0.48, 0.88), against −0.13 for one across that. Of the −1.50, −0.42 comes from the electrons with the atoms held, and −1.08 from the atoms' shifts, to which the vibration at 72 cm⁻¹ (73% Sn and 20% O, by kinetic energy) gives −1.53. The harvesting figure e₃₁,f²/ε is up to 9.7 GPa, with the normal along (x, y, z) = (0.00, 0.86, 0.51), where e₃₁,f is 1.49 C/m² in size and the film's relative permittivity is 25.8.", "In size, the largest longitudinal d is 7.4 pC/N, along (x, y, z) = (0.00, 0.81, 0.59). The largest voltage coefficient g of a plate with electrodes on its faces, which is d over the free crystal's permittivity, both along its normal, is 33.5 mV m/N, along (x, y, z) = (0.00, 0.74, 0.67). The largest shear coefficient of any cut is 15.9 pC/N in size, with the field along b, and the shear in a plane that contains the field. The hydrostatic coefficient, which is the polarisation that an equal pressure on all sides gives, is 4.4 pC/N in size. For a field along the polar axis, in whichever sense gives the larger result, the least of the three principal strain coefficients is 0.6 pC/N. That is no further from zero than its error of 0.8 pC/N, so its sign isn't settled."]}, "run_times": {"this_property": ["r²SCAN DFPT Γ-point phonons, permittivity and Born charges with their ground state (24 atoms, 60 k-points, further k-points of its own for the field's response): 56 s on 16 vCPUs (AMD EPYC).", "r²SCAN single point with Berry-phase polarisation, 7 runs (24 atoms, 108 k-points): 57 to 73 s each on 4 vCPUs (AMD EPYC), summing to 7.9 min.", "Together these used 46 vCPU-minutes."]}}